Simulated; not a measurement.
{"formula": "Ag2CdSiSe2S2", "space_group": "C2", "property": "point defect", "of": {"defect": "Ni on Cd's site"}, "method": {"name": "DD-RSH-CAM supercell at one k-point, with the atoms held where r²SCAN left them after a search in PBEsol, and corrected for its size", "program": "VASP 6.6.1, with our DFT code for the band gap and the permittivities, and pydefect 0.10.1 for the correction", "known_error": "Only four levels of V to Ni in semiconductors were checked, which were 0.5 eV from measured ones on average and up to 1.2."}, "notes": ["Charges from +2 to −2 were calculated, in a supercell of 48 atoms whose images lie 10.8 Å apart. There, at one mean-value k-point, away from Γ, VASP relaxed 24 defect structures with PBEsol, and then, with r²SCAN, the best at each charge that the defect held. A relaxation stops, often at its first step in the second functional, once it is predicted to gain under 4 meV more in the first or 8 meV in the second, and that gain is counted. One that runs out of steps may have up to 50 meV left. The size correction (after Kumagai and Oba) uses a static permittivity of 8.7 to 10.2 by axis.", "VASP then ran DD-RSH-CAM on four of the defect's structures and on the perfect cell, with the atoms held. Those are the states that were stable in r²SCAN or might become so, with any other spin that lay lowest in PBEsol but that neither of the two could hold, and the hybrid hasn't tested any other charge. The valence-band top is the perfect cell's highest level, moved by r²SCAN's step from its k-point to the true top, and the gap of 2.2 eV is DD-RSH-CAM's by our DFT code. DD-RSH-CAM's share of exact exchange falls from 100% at short range to 15% at long range, which is the inverse of the crystal's electronic permittivity, and is half way between at 0.4 Å.", "Where Ni has a partly filled d or f shell, its levels are less sure, since its structures and spins come from semilocal functionals, and a hybrid too can misplace such a shell.", "An electron that might trap itself beside it wasn't sought. Only the nearest neighbours are listed, so longer bonds may be left out.", "The remaining notes are on the crystal's structure and ground state.", "r²SCAN puts Cu's and Ag's filled d levels too high, so such a compound's gap is typically 0.6 to 1.1 eV too narrow, and can close."], "caution": "Some of these results are doubtful; see the notes after them.", "values": {"host_band_gap_eV": 2.15, "stable_charges": [0], "transition_levels": []}, "structure": {"cell": {"a": 13.061, "b": 5.675, "c": 5.685, "beta": 115.06}, "sites": [["Ag", "4c", 0.2498, 0, 0.2875], ["Cd", "2a", 0, 0.5184, 0], ["Si", "2b", 0, 0.0255, 0.5], ["Se", "4c", 0.1207, 0.7959, 0.8344], ["S", "4c", 0.1065, 0.2337, 0.3819]], "relaxed_in": "r²SCAN", "starting_structure": "a calculated one from the Open Quantum Materials Database"}, "ground_state": {"method": "r²SCAN", "program": "our DFT code", "energy_above_hull_meV_per_atom": 33, "magnetic_order": "none"}, "notes_on_the_results": {"notes": ["The defect is neutral at every Fermi level, with no level found in the gap. No positive state was found to be stable in the gap (though the crossing (+1/0) lies only 0.06 eV inside the valence band). No negative state was found to be stable in the gap (though the crossing (0/−1) lies only 0.43 eV inside the conduction band).", "Counting from the valence-band top, the study from r²SCAN's energies, in HSE06's gap of 1.7 eV, has (0/−1) at 1.23 eV. That puts (0/−1) 0.48 eV below HSE06's conduction-band bottom.", "At a charge of 0, with two unpaired electrons and 95% of the atoms' spin on one Ni, it has 2 S at 2.30 to 2.36 Å and 2 Se at 2.43 to 2.50 Å, where Cd had 2 S at 2.59 Å and 2 Se at 2.67 Å.", "In DD-RSH-CAM some of the charge is in a band at a charge of +2, so that state is left out.", "At a charge of +1, DD-RSH-CAM leaves a force of 0.7 eV/Å, net of any in the perfect cell, on an atom of a localised state that misses being stable by 0.06 eV, so that state might gain up to some tenths of an eV by relaxing."]}, "run_times": {"this_property": ["Our DFT code, r²SCAN DFPT permittivity and Born charges with their ground state (8 atoms, 128 k-points, further k-points of its own for the field's response): 66 s on 16 vCPUs (AMD EPYC).", "Our DFT code, RPA@r²SCAN dielectric matrix at one q-point with its ground state (8 atoms, 4 k-points, 796 empty bands, 150 eV screening cutoff): 19 s on 16 vCPUs (AMD EPYC).", "Our DFT code, DD-RSH-CAM single point (8 atoms, 75 k-points): 98 s on 16 vCPUs (AMD EPYC).", "Our DFT code, DD-RSH-CAM's screened stand-in single point with band energies (8 atoms, 75 k-points, bands at 2 k-points): 2.8 min on 16 vCPUs (AMD EPYC).", "Our DFT code, r²SCAN single point (8 atoms, 48 k-points): 9 s on 4 vCPUs (Intel Xeon 6975P-C).", "Our DFT code, HSE06 single point with band energies (8 atoms, 75 k-points, bands at 2 k-points): 75 s on 16 vCPUs (AMD EPYC).", "Our DFT code, r²SCAN single point with band energies (8 atoms, 5×5×5 k-mesh, bands at 4 k-points): 21 s on 4 vCPUs (AMD EPYC).", "Our DFT code, r²SCAN DFPT Γ-point phonons, permittivity and Born charges with their ground state (8 atoms, 128 k-points, further k-points of its own for the field's response): 4.7 min on 16 vCPUs (Intel Xeon).", "pydefect, finite-size charge corrections, 26 runs: 2 to 3 s each on 4 vCPUs (AMD EPYC), summing to 73 s.", "Its runs, timed or not, include those on the perfect crystal, and the semilocal search for the defect's structures."]}}